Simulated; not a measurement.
{"formula": "MoS2", "space_group": "P-6m2", "property": "electric field gradients and quadrupole couplings", "method": {"name": "r²SCAN+rVV10", "program": "dft", "known_error": "In our tests on 74 crystals, 83 quadrupole couplings of various elements lay typically 10% from the measured ones, and within 25% four times in five, though small ones can be far off."}, "notes": ["The gradients are for atoms at rest. Vzz is the tensor's principal value of largest size. A coupling is the size of eQVzz/h, for the isotope's tabulated quadrupole moment Q (Stone, IAEA, INDC(NDS)-0833, 2021). A site's number counts its element's sites in the structure's order.", "The remaining notes are on the crystal's structure and ground state.", "The gap in r²SCAN+rVV10 is typically 20 to 30% too narrow, by our tests."], "values": {"sites": {"Mo1": {"Vzz_1e21_V_per_m2": -7.81, "asymmetry": 0.0, "isotope": "95Mo", "quadrupole_coupling_size_MHz": 4.16, "highest_NQR_line_MHz": 1.25}, "Mo2": {"Vzz_1e21_V_per_m2": -7.74, "asymmetry": 0.0, "isotope": "95Mo", "quadrupole_coupling_size_MHz": 4.12, "highest_NQR_line_MHz": 1.24}, "S1": {"Vzz_1e21_V_per_m2": -5.49, "asymmetry": 0.0, "Vzz_axis": "along c", "isotope": "33S", "quadrupole_coupling_size_MHz": 9.21, "highest_NQR_line_MHz": 4.61}, "S2": {"Vzz_1e21_V_per_m2": -5.68, "asymmetry": 0.0, "Vzz_axis": "along c", "isotope": "33S", "quadrupole_coupling_size_MHz": 9.53, "highest_NQR_line_MHz": 4.77}, "S3": {"Vzz_1e21_V_per_m2": -5.49, "asymmetry": 0.0, "Vzz_axis": "along c", "isotope": "33S", "quadrupole_coupling_size_MHz": 9.22, "highest_NQR_line_MHz": 4.61}}}, "structure": {"cell": {"a": 3.172, "c": 19.241}, "sites": [["Mo", "1a", 0, 0, 0], ["Mo", "2h", "1/3", "2/3", 0.3232], ["S", "2g", 0, 0, 0.2423], ["S", "2g", 0, 0, 0.404], ["S", "2h", "1/3", "2/3", 0.0809]], "relaxed_in": "r²SCAN+rVV10", "starting_structure": "a calculated one from the Alexandria database"}, "ground_state": {"method": "r²SCAN+rVV10", "program": "dft", "energy_above_hull_meV_per_atom": 8, "magnetic_order": "none"}, "notes_on_the_results": {"notes": ["By Löwdin's projections, S1's p orbital along the axis of Vzz holds 1.55 electrons, and the two across it 1.39 each on average; S2's p orbital along the axis of Vzz holds 1.56 electrons, and the two across it 1.38 each on average; S3's p orbital along the axis of Vzz holds 1.55 electrons, and the two across it 1.38 each on average. These counts move charge from anions to cations, so they compare only between sites with like neighbours, and to about 0.03 electron. In our tests an imbalance of under 0.2 electron followed the gradient poorly.", "The remaining notes are on the crystal's structure and ground state.", "The crystal lies 8 meV per atom above another structure of this formula, a measured one (COD 1531960) in space group P6_3/mmc."]}, "run_times": {"this_property": ["r²SCAN+rVV10 single point with electric field gradients (9 atoms, 288 k-points): 13 s on 4 vCPUs (AMD EPYC).", "r²SCAN+rVV10 single point (9 atoms, 288 k-points): 16 s on 4 vCPUs (AMD EPYC).", "Together these used 1.9 vCPU-minutes."]}}